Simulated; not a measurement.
{"formula": "Pd3Au2Ga", "space_group": "Cmmm", "property": "Bader charges", "method": {"name": "r²SCAN, with Bader's analysis of the density", "program": "our DFT code", "known_error": "In our tests on over 100 crystals, our DFT code's and VASP's mean charges of an element differed by 0.01 e in the median, and by about 0.3 e at most, in perchlorates, where our DFT code's match a calculation with all the electrons."}, "notes": ["Sites are numbered by element in the order of the structure's list, and are given only where an element's atoms differ by 0.05 e or more.", "A Bader charge is not an oxidation state: in a salt it's usually smaller, and in an alloy it also counts how the atoms share the space.", "Our own script averages the atoms' charges, and gives any maximum of the density on a bond between two like atoms of a non-metal or metalloid to those atoms.", "Electrons between the atoms, as in an electride, count as an atom's unless the density has a maximum there.", "The values leave out spin–orbit coupling."], "structure": {"cell": {"a": 4.195, "b": 12.59, "c": 7.102}, "sites": [["Pd", "4k", 0, 0, 0.2585], ["Pd", "8n", 0, 0.3254, 0.2782], ["Au", "2b", 0.5, 0, 0], ["Au", "2c", 0.5, 0, 0.5], ["Au", "4i", 0, 0.1673, 0], ["Ga", "4j", 0, 0.1578, 0.5]], "relaxed_in": "r²SCAN", "starting_structure": "a calculated one from the Alexandria database"}, "values": {"mean_charges_e": {"Pd": -0.13, "Au": -0.17, "Ga": 0.73}, "charges_of_unlike_sites_e": {"Pd1": -0.08, "Pd2": -0.15, "Au1": -0.15, "Au2": -0.27, "Au3": -0.14}, "mean_basin_volumes_Å3": {"Pd": 15.6, "Au": 17.8, "Ga": 11.4}}, "ground_state": {"method": "r²SCAN", "program": "our DFT code", "energy_above_hull_meV_per_atom": 14, "magnetic_order": "none"}, "run_times": {"this_property": ["Our DFT code, r²SCAN single point with Bader charges (12 atoms, 480 k-points): 70 s on 4 vCPUs (AMD EPYC)."]}}